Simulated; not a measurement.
{"material": "amorphous Ga₀.₉Zr₀.₁O₁.₅₅ on monolayer WS₂", "family": "amorphous insulators on monolayer channels", "design": {"channel": "WS2", "host": "Ga", "guest": "Zr", "share": 0.1, "nitrogen": 0}, "what": "one periodic stack of amorphous Ga₀.₉Zr₀.₁O₁.₅₅ and monolayer WS₂, with two interfaces", "formula": "Ga46W12Zr5H8O83S24", "method": "A stack is periodic, with one perfect trigonal prismatic sheet of 12 formula units between the two faces of a film of the insulator. The film was melted and quenched alone by the learned potential PET-MAD, with every mass set to 25 u, and four hydrogens on each face, which extra anions balance (two H₂O in an oxide). Restraints kept it within 21 Å, the anions apart, and each hydrogen on an anion near its face. That potential, with D3's dispersion, laid the sheet on the film and set the stack's height. Then r²SCAN+rVV10 relaxed its atoms for up to about eight steps at Γ, and r²SCAN at one other k-point lined up the sheet and the film's middle by the potentials at their atoms. The insulator's edges are medians over 6 cells of the glass alone, which PET-MAD quenched and r²SCAN relaxed. They are from PBE0 with 1/ε∞ of exact exchange, in one snapshot of PET-MAD's zero-point and 300 K vibrations. The sheet is cut from the 2H crystal, as r²SCAN+rVV10 relaxes that. Its edges are the free sheet's in HSE06, each moved as spin–orbit coupling moves r²SCAN's. The code is our DFT code, but for the crystal, the spin–orbit shifts and the glass's ε∞, which are VASP's.", "check_against_measurements": {"summary": "This method failed its check, against 20 barriers for holes by photoemission on MoS₂ and WS₂ of one or more layers. A change of insulator was 1.31 eV off (root mean square), where 0.5 was allowed and predicting no change gives 1.28. The values were 1.0 eV off, and the worst, one each of TiO₂ and ZnO, 2.5 eV. Three changes of channel on silica were 0.95 eV off, against 0.57. Six conduction edges by internal photoemission were from 0.4 eV too low to 1.4 eV too high. These figures are from before hydrogen was tethered to the anions in the melt. The channel's gap, which the barrier for electrons subtracts, is unchecked, as are the density, the permittivity and the bonds.", "properties": {}}, "caveats": ["The barriers rest on the dipoles of the film's faces, which the potential and the assumed amount of hydrogen set, and the standard errors leave that out. The potential feels no long-range field, and nothing keeps a film unpolarised. So a stack's barriers are for the film's middle, between faces whose own can differ by 2 eV. An insulator that is grown on a sheet may meet it quite differently, and its screening of the sheet's gap isn't included.", "A stack has a gap if r²SCAN gives it over 0.3 eV at its one k-point. The others are averaged in, and the mean is unsound if they are the majority.", "By our own rule, a cell is partly crystallised if its cations' strongest Bragg peak is over half a perfect crystal's. Glassy ones have 0.15 to 0.4 of it, and some lie between.", "The hybrid's gaps of these glasses can miss those of real films by about 2 eV either way. Silica's is 9.9 eV against a measured 8.9 (Afanas'ev and Stesmans, 2000).", "The quick quench leaves defects in some films, such as molecules of water, or silicon with under four anions."], "this_stack": {"electron_barrier_ev": -0.174, "hole_barrier_ev": 3.009, "r2scan_gap_at_one_k_point_ev": 1.718}, "mean_of_all_stacks": {"electron_barrier_ev": -0.029, "hole_barrier_ev": 2.863, "percent_with_a_gap": 100.0}, "partly_crystallised": false, "strongest_bragg_peak_of_the_cations": 0.399, "closest_pair_across_without_hydrogen": {"atoms": "S–O", "angstrom": 2.92}, "hydrogens_on_no_anion": 0, "oxygens_with_two_or_more_hydrogens": 0, "quench_ps": 14.7, "structure_from_learned_potential": {"lattice_angstrom": [[10.97, 0.0, 0.0], [-5.485, 9.5, 0.0], [0.0, 0.0, 25.227]], "sites_fractional": [["W", 0.1696, 0.6822, 0.0641], ["S", 0.8364, 0.3485, 0.003], ["S", 0.835, 0.3483, 0.1269], ["W", 0.3351, 0.0152, 0.0643], ["S", 0.0019, 0.6812, 0.0027], ["S", 0.0032, 0.6821, 0.1264], ["W", 0.1692, 0.1816, 0.0655], ["S", 0.8367, 0.8491, 0.0026], ["S", 0.8357, 0.849, 0.1264], ["W", 0.3363, 0.5146, 0.0643], ["S", 0.0042, 0.1829, 0.0031], ["S", 0.0022, 0.1817, 0.1274], ["W", 0.5026, 0.8503, 0.0629], ["S", 0.1689, 0.5141, 0.0029], ["S", 0.171, 0.5167, 0.1265], ["W", 0.5021, 0.3478, 0.0652], ["S", 0.1689, 0.016, 0.0027], ["S", 0.1695, 0.0153, 0.1271], ["W", 0.6703, 0.6823, 0.0641], ["S", 0.3362, 0.3466, 0.0037], ["S", 0.336, 0.3497, 0.1272], ["W", 0.8363, 0.0161, 0.0646], ["S", 0.5039, 0.6811, 0.0023], ["S", 0.5034, 0.6859, 0.1239], ["W", 0.6689, 0.1816, 0.0646], ["S", 0.3348, 0.849, 0.0019], ["S", 0.3362, 0.849, 0.1254], ["W", 0.8356, 0.5148, 0.0647], ["S", 0.5029, 0.1822, 0.0026], ["S", 0.5018, 0.1809, 0.1264], ["W", 0.0031, 0.8491, 0.0647], ["S", 0.669, 0.5142, 0.0028], ["S", 0.6688, 0.516, 0.1264], ["W", 0.0026, 0.3481, 0.0652], ["S", 0.6705, 0.0167, 0.0019], ["S", 0.6676, 0.0144, 0.126], ["O", 0.103, 0.1504, 0.2582], ["O", 0.2592, 0.9806, 0.2717], ["Zr", 0.9677, 0.5622, 0.4807], ["O", 0.9601, 0.6988, 0.2981], ["Ga", 0.3035, 0.7301, 0.4659], ["Ga", 0.4068, 0.4514, 0.2752], ["Ga", 0.2867, 0.1162, 0.7991], ["O", 0.0211, 0.3581, 0.7476], ["O", 0.608, 0.9776, 0.7414], ["Ga", 0.8326, 0.0313, 0.4114], ["Ga", 0.783, 0.3831, 0.5706], ["Ga", 0.4404, 0.633, 0.7662], ["O", 0.5309, 0.0857, 0.811], ["O", 0.1238, 0.8093, 0.6214], ["Ga", 0.4175, 0.9363, 0.7644], ["O", 0.909, 0.5861, 0.557], ["Ga", 0.7815, 0.0947, 0.595], ["Ga", 0.7082, 0.0987, 0.8032], ["O", 0.8841, 0.9454, 0.4628], ["O", 0.31, 0.44, 0.7844], ["Ga", 0.9415, 0.6859, 0.3718], ["Zr", 0.5929, 0.3238, 0.293], ["O", 0.4551, 0.9776, 0.3445], ["Ga", 0.2446, 0.2329, 0.4228], ["O", 0.2246, 0.4244, 0.5983], ["O", 0.7149, 0.9172, 0.6332], ["Ga", 0.0149, 0.1634, 0.3159], ["O", 0.0116, 0.336, 0.3349], ["Ga", 0.9982, 0.2978, 0.4874], ["Ga", 0.1483, 0.2961, 0.7552], ["O", 0.8675, 0.2126, 0.4306], ["Ga", 0.1832, 0.6447, 0.7221], ["O", 0.1211, 0.7423, 0.877], ["O", 0.7115, 0.3097, 0.3465], ["O", 0.0992, 0.0966, 0.5958], ["O", 0.9137, 0.1429, 0.5414], ["O", 0.8997, 0.0044, 0.7233], ["O", 0.6898, 0.1935, 0.6087], ["Ga", 0.8957, 0.3577, 0.6841], ["Ga", 0.4135, 0.7045, 0.2727], ["O", 0.4293, 0.2756, 0.8334], ["O", 0.7437, 0.5142, 0.8058], ["Ga", 0.1108, 0.255, 0.6283], ["O", 0.8048, 0.7374, 0.3801], ["O", 0.7873, 0.447, 0.6407], ["O", 0.2795, 0.4084, 0.8972], ["O", 0.3964, 0.6517, 0.5014], ["O", 0.0551, 0.6186, 0.7796], ["O", 0.8458, 0.0349, 0.3414], ["O", 0.7413, 0.2959, 0.7268], ["Ga", 0.5196, 0.1861, 0.5989], ["O", 0.369, 0.6974, 0.9067], ["O", 0.2804, 0.4256, 0.403], ["Ga", 0.7146, 0.9125, 0.7098], ["O", 0.883, 0.3631, 0.5164], ["Zr", 0.6226, 0.3128, 0.7813], ["O", 0.7412, 0.5176, 0.4668], ["O", 0.6401, 0.9448, 0.427], ["O", 0.3036, 0.8391, 0.7039], ["O", 0.579, 0.65, 0.4267], ["O", 0.2974, 0.5198, 0.3005], ["O", 0.0392, 0.5548, 0.6714], ["Zr", 0.7693, 0.7238, 0.4649], ["O", 0.815, 0.0334, 0.8313], ["O", 0.6129, 0.9842, 0.5385], ["Zr", 0.1735, 0.5114, 0.3698], ["O", 0.5713, 0.1723, 0.2464], ["Ga", 0.4203, 0.0863, 0.3948], ["O", 0.4835, 0.3096, 0.6345], ["O", 0.3997, 0.1528, 0.7386], ["Ga", 0.7086, 0.6562, 0.7938], ["O", 0.161, 0.7419, 0.4949], ["O", 0.337, 0.6986, 0.3969], ["O", 0.5691, 0.5068, 0.3161], ["O", 0.3236, 0.5994, 0.7038], ["O", 0.2153, 0.2677, 0.6916], ["O", 0.4206, 0.3596, 0.4645], ["O", 0.5418, 0.5919, 0.633], ["Ga", 0.2436, 0.6732, 0.8559], ["O", 0.8108, 0.6861, 0.6481], ["Ga", 0.9623, 0.4242, 0.8051], ["Ga", 0.1488, 0.8189, 0.3068], ["O", 0.3508, 0.7395, 0.7935], ["O", 0.3983, 0.7493, 0.6031], ["Ga", 0.4441, 0.0015, 0.2692], ["O", 0.1264, 0.14, 0.7966], ["Ga", 0.3906, 0.2835, 0.6971], ["Ga", 0.4006, 0.4238, 0.8448], ["Ga", 0.3117, 0.8453, 0.6308], ["Ga", 0.9314, 0.9959, 0.7929], ["O", 0.9589, 0.7398, 0.4519], ["Ga", 0.4096, 0.5219, 0.4554], ["Ga", 0.5291, 0.7926, 0.5455], ["O", 0.0986, 0.9474, 0.5196], ["O", 0.1361, 0.8304, 0.3799], ["O", 0.2762, 0.0789, 0.4369], ["Ga", 0.3601, 0.5695, 0.6339], ["Ga", 0.6429, 0.4937, 0.6591], ["O", 0.7884, 0.2927, 0.827], ["Ga", 0.5035, 0.8594, 0.3765], ["O", 0.4287, 0.8489, 0.2366], ["Ga", 0.629, 0.6654, 0.3536], ["O", 0.5593, 0.4353, 0.7259], ["Ga", 0.251, 0.1464, 0.293], ["O", 0.1098, 0.486, 0.4578], ["O", 0.5783, 0.1927, 0.442], ["O", 0.42, 0.2033, 0.3423], ["O", 0.3575, 0.0169, 0.5972], ["O", 0.6004, 0.311, 0.5431], ["Ga", 0.7106, 0.7516, 0.6126], ["Ga", 0.1527, 0.8918, 0.455], ["O", 0.3975, 0.2947, 0.2518], ["Ga", 0.0189, 0.0621, 0.5181], ["Ga", 0.1675, 0.9755, 0.587], ["Ga", 0.8621, 0.3238, 0.3754], ["Ga", 0.0525, 0.7743, 0.8109], ["O", 0.6778, 0.7502, 0.5401], ["Ga", 0.5799, 0.3471, 0.4737], ["O", 0.9047, 0.8105, 0.8075], ["O", 0.4798, 0.6066, 0.2281], ["O", 0.1974, 0.6737, 0.3037], ["O", 0.5558, 0.7715, 0.3259], ["O", 0.9326, 0.235, 0.6433], ["O", 0.541, 0.6104, 0.8309], ["O", 0.4003, 0.9256, 0.4538], ["O", 0.9613, 0.5259, 0.3926], ["Ga", 0.5862, 0.0436, 0.4737], ["Ga", 0.9523, 0.6384, 0.628], ["O", 0.1041, 0.4803, 0.8575], ["O", 0.6325, 0.7288, 0.7413], ["O", 0.1193, 0.2223, 0.4765], ["O", 0.7772, 0.4946, 0.2482], ["O", 0.2293, 0.9274, 0.7985], ["O", 0.16, 0.1647, 0.3578], ["H", 0.1435, 0.6151, 0.2743], ["H", 0.8599, 0.5851, 0.2674], ["H", 0.5774, 0.6532, 0.2179], ["H", 0.8164, 0.4663, 0.2198], ["H", 0.3193, 0.5009, 0.9136], ["H", 0.1482, 0.4252, 0.8712], ["H", 0.4606, 0.7307, 0.8911], ["H", 0.0637, 0.6955, 0.9078]]}, "structure_after_r2scan": {"lattice_angstrom": [[10.97, 0.0, 0.0], [-5.485, 9.5, 0.0], [0.0, 0.0, 25.227]], "sites_fractional": [["W", 0.2047, 0.7725, 0.0711], ["S", 0.8717, 0.4392, 0.0085], ["S", 0.8706, 0.4378, 0.1326], ["W", 0.3708, 0.1062, 0.0701], ["S", 0.0384, 0.772, 0.0085], ["S", 0.0379, 0.7727, 0.1331], ["W", 0.2033, 0.2711, 0.0701], ["S", 0.8715, 0.9392, 0.0082], ["S", 0.8718, 0.9397, 0.1328], ["W", 0.3714, 0.6066, 0.0709], ["S", 0.0373, 0.2725, 0.008], ["S", 0.0376, 0.271, 0.1329], ["W", 0.5381, 0.9402, 0.0701], ["S", 0.2035, 0.6051, 0.0092], ["S", 0.2046, 0.6056, 0.1335], ["W", 0.5381, 0.439, 0.0706], ["S", 0.2041, 0.1054, 0.0077], ["S", 0.2045, 0.1058, 0.1328], ["W", 0.705, 0.7731, 0.0704], ["S", 0.3721, 0.4405, 0.0092], ["S", 0.3689, 0.4367, 0.132], ["W", 0.871, 0.1057, 0.0703], ["S", 0.5384, 0.7727, 0.0084], ["S", 0.5388, 0.7752, 0.132], ["W", 0.7038, 0.2718, 0.0703], ["S", 0.3704, 0.9387, 0.0081], ["S", 0.3716, 0.9409, 0.1325], ["W", 0.8713, 0.6057, 0.0707], ["S", 0.5378, 0.2727, 0.0079], ["S", 0.5376, 0.2724, 0.1325], ["W", 0.0383, 0.9395, 0.0705], ["S", 0.705, 0.606, 0.0084], ["S", 0.7044, 0.6062, 0.1327], ["W", 0.0379, 0.4383, 0.0709], ["S", 0.7047, 0.1061, 0.0079], ["S", 0.7046, 0.1057, 0.1327], ["O", 0.0971, 0.1387, 0.2575], ["O", 0.2462, 0.9611, 0.2723], ["Zr", 0.9551, 0.5393, 0.479], ["O", 0.9425, 0.7017, 0.3002], ["Ga", 0.2813, 0.6913, 0.4643], ["Ga", 0.4057, 0.4373, 0.2721], ["Ga", 0.2799, 0.0907, 0.796], ["O", 0.0137, 0.3338, 0.7456], ["O", 0.5978, 0.9486, 0.7387], ["Ga", 0.8178, 0.0098, 0.4113], ["Ga", 0.7731, 0.3591, 0.569], ["Ga", 0.4336, 0.6074, 0.7647], ["O", 0.5225, 0.0598, 0.8076], ["O", 0.1127, 0.7835, 0.6191], ["Ga", 0.4086, 0.9058, 0.7631], ["O", 0.8911, 0.5629, 0.5554], ["Ga", 0.7711, 0.0689, 0.5926], ["Ga", 0.7001, 0.0747, 0.7992], ["O", 0.8704, 0.9236, 0.463], ["O", 0.3046, 0.4138, 0.782], ["Ga", 0.9313, 0.6689, 0.3748], ["Zr", 0.5962, 0.3138, 0.2873], ["O", 0.4439, 0.9592, 0.3439], ["Ga", 0.2341, 0.2095, 0.42], ["O", 0.2129, 0.3984, 0.5969], ["O", 0.7063, 0.8929, 0.6316], ["Ga", 0.0019, 0.1384, 0.3154], ["O", 0.0003, 0.3129, 0.3344], ["Ga", 0.9908, 0.2771, 0.4849], ["Ga", 0.1414, 0.2723, 0.753], ["O", 0.8584, 0.1939, 0.4293], ["Ga", 0.1725, 0.6155, 0.7201], ["O", 0.1063, 0.7011, 0.8737], ["O", 0.6925, 0.2769, 0.3447], ["O", 0.0869, 0.0696, 0.5941], ["O", 0.9051, 0.1199, 0.5399], ["O", 0.8933, 0.9764, 0.7202], ["O", 0.6812, 0.1691, 0.6061], ["Ga", 0.8855, 0.3311, 0.6822], ["Ga", 0.424, 0.693, 0.2694], ["O", 0.4241, 0.2498, 0.8296], ["O", 0.7383, 0.4887, 0.8012], ["Ga", 0.0988, 0.228, 0.6261], ["O", 0.7947, 0.7196, 0.3814], ["O", 0.7778, 0.421, 0.6397], ["O", 0.2632, 0.3652, 0.8928], ["O", 0.3829, 0.6224, 0.5001], ["O", 0.0482, 0.5925, 0.7777], ["O", 0.8319, 0.0124, 0.3411], ["O", 0.729, 0.2625, 0.7239], ["Ga", 0.5107, 0.1605, 0.5971], ["O", 0.3643, 0.6772, 0.9084], ["O", 0.2729, 0.4027, 0.3987], ["Ga", 0.7076, 0.8868, 0.7078], ["O", 0.8837, 0.3464, 0.5172], ["Zr", 0.6139, 0.287, 0.7785], ["O", 0.7298, 0.4961, 0.4656], ["O", 0.625, 0.9246, 0.4266], ["O", 0.2922, 0.8104, 0.7026], ["O", 0.5689, 0.6308, 0.4265], ["O", 0.2974, 0.5099, 0.2961], ["O", 0.0293, 0.529, 0.6693], ["Zr", 0.759, 0.7025, 0.4652], ["O", 0.8068, 0.0079, 0.8263], ["O", 0.5976, 0.9567, 0.538], ["Zr", 0.1665, 0.4897, 0.3641], ["O", 0.5598, 0.1509, 0.2441], ["Ga", 0.4197, 0.0816, 0.3892], ["O", 0.4747, 0.2853, 0.632], ["O", 0.3906, 0.1272, 0.7354], ["Ga", 0.7029, 0.6311, 0.7915], ["O", 0.1462, 0.7131, 0.4957], ["O", 0.3253, 0.6754, 0.3946], ["O", 0.5622, 0.4895, 0.316], ["O", 0.3134, 0.5714, 0.7026], ["O", 0.206, 0.2428, 0.6891], ["O", 0.4097, 0.3357, 0.4628], ["O", 0.5304, 0.5658, 0.6317], ["Ga", 0.2407, 0.6444, 0.8564], ["O", 0.7994, 0.6603, 0.6463], ["Ga", 0.9565, 0.3994, 0.8041], ["Ga", 0.139, 0.7952, 0.3056], ["O", 0.346, 0.7135, 0.7932], ["O", 0.3863, 0.7224, 0.602], ["Ga", 0.431, 0.9836, 0.2684], ["O", 0.1194, 0.1147, 0.7938], ["Ga", 0.381, 0.2581, 0.6945], ["Ga", 0.3948, 0.3971, 0.8425], ["Ga", 0.2997, 0.8186, 0.6295], ["Ga", 0.9261, 0.9701, 0.7899], ["O", 0.9519, 0.7228, 0.4523], ["Ga", 0.3986, 0.4971, 0.4524], ["Ga", 0.5147, 0.7652, 0.5434], ["O", 0.1008, 0.933, 0.5166], ["O", 0.127, 0.8014, 0.3788], ["O", 0.2703, 0.0577, 0.4323], ["Ga", 0.3489, 0.5432, 0.6324], ["Ga", 0.6332, 0.4685, 0.6571], ["O", 0.781, 0.2672, 0.8238], ["Ga", 0.4893, 0.8387, 0.3759], ["O", 0.3984, 0.821, 0.2385], ["Ga", 0.6198, 0.6467, 0.3538], ["O", 0.5499, 0.4086, 0.7237], ["Ga", 0.2455, 0.1331, 0.2912], ["O", 0.1018, 0.4685, 0.4534], ["O", 0.5648, 0.1673, 0.4416], ["O", 0.4131, 0.196, 0.3386], ["O", 0.348, 0.9916, 0.597], ["O", 0.5911, 0.2846, 0.5411], ["Ga", 0.6983, 0.7257, 0.6113], ["Ga", 0.1566, 0.8711, 0.4538], ["O", 0.3929, 0.2801, 0.2479], ["Ga", 0.011, 0.0398, 0.5158], ["Ga", 0.1585, 0.9513, 0.5851], ["Ga", 0.8484, 0.3021, 0.3734], ["Ga", 0.0467, 0.7478, 0.8092], ["O", 0.6644, 0.7245, 0.5391], ["Ga", 0.5692, 0.3247, 0.4725], ["O", 0.8991, 0.7849, 0.8051], ["O", 0.4979, 0.6016, 0.2274], ["O", 0.1567, 0.6333, 0.302], ["O", 0.5523, 0.7582, 0.326], ["O", 0.9221, 0.2084, 0.642], ["O", 0.5351, 0.5823, 0.8287], ["O", 0.3766, 0.8907, 0.4556], ["O", 0.9382, 0.5017, 0.3918], ["Ga", 0.5611, 0.0129, 0.474], ["Ga", 0.9412, 0.6128, 0.626], ["O", 0.1023, 0.4527, 0.854], ["O", 0.6251, 0.7029, 0.7393], ["O", 0.1107, 0.2012, 0.4745], ["O", 0.7721, 0.4813, 0.25], ["O", 0.2226, 0.9024, 0.7969], ["O", 0.1441, 0.1353, 0.3568], ["H", 0.1216, 0.5838, 0.2687], ["H", 0.8729, 0.616, 0.2786], ["H", 0.598, 0.6403, 0.2226], ["H", 0.7909, 0.446, 0.2177], ["H", 0.3022, 0.4374, 0.9199], ["H", 0.1445, 0.3957, 0.8681], ["H", 0.4579, 0.7146, 0.894], ["H", 0.1148, 0.7466, 0.9076]]}, "definitions": "The barrier for holes is the channel's valence edge less the insulator's, and that for electrons is the insulator's conduction edge less the channel's. By our own rule, the glass's valence edge passes over one filled level for every 20 anions, which in oxides usually puts it 0.2 to 0.7 eV under the highest, and with nitrogen can put it further. Its conduction edge passes over up to as many empty levels that are spread over fewer than ten atoms.", "run_times": ["r²SCAN and HSE06 on the channel in our DFT code, 2 runs (3 to 12 atoms): 22 to 28 s each on 16 vCPUs (AMD EPYC, Intel Xeon).", "melt, quench and vibrations of the glass with PET-MAD, 6 runs (120 atoms): 2,066 to 2,532 s each on 4 vCPUs (AMD EPYC).", "r²SCAN relaxation of the glass in our DFT code, 6 runs (120 atoms): 149 to 357 s each on 16 vCPUs (AMD EPYC, Intel Xeon).", "levels of the glass in our DFT code, once with HSE06 and twice with dielectric-dependent PBE0, 6 runs (120 atoms): 392 to 522 s each on 16 vCPUs (AMD EPYC).", "melt and quench of the film with PET-MAD, 16 runs (142 atoms): 2,165 to 2,818 s each on 4 vCPUs (AMD EPYC).", "relaxation of the sheet on the film with PET-MAD and D3, 16 runs (178 atoms): 409 to 990 s each on 4 vCPUs (AMD EPYC).", "r²SCAN+rVV10 relaxation of the stack in our DFT code, 16 runs (178 atoms): 64 to 151 s each on 16 vCPUs (AMD EPYC, Intel Xeon)."]}